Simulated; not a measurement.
{"formula": "LaScO2S", "space_group": "P4mm", "property": "Raman spectrum", "method": {"name": "harmonic modes at Γ, from force constants, Born charges and Raman tensors by perturbation theory in r²SCAN, with Placzek's formula for a powder's areas at 532 nm and 300 K, off resonance", "program": "The DFT code, with our own scripts for the modes, their symmetries and their areas", "known_error": "In our tests on 40 insulators, half of 110 measured Raman lines were met within 1.4%, and nine in ten within 7%; the line of largest area was the one that is measured strongest in 8 of 10 crystals (whose spectra we took from memory), and no efficiency was set against a measured one."}, "notes": ["Strongest means of largest area. Widths aren't calculated, and a narrow line may stand taller.", "Only a few kinds of bond are examined in naming a mode's motion, so it may also stretch others.", "Stability away from Γ wasn't calculated.", "The remaining notes are on the crystal's structure and ground state.", "The gap in r²SCAN is typically 20 to 30% too narrow, by our tests."], "caution": "Some of these results are doubtful; see the notes after them.", "values": {"lines_allowed_by_symmetry": 8, "strongest_line_cm-1": 490, "strongest_line_percent_of_area": 26, "strongest_line_efficiency_1e-9_per_cm_per_sr": 220, "total_efficiency_1e-9_per_cm_per_sr": 850, "lines": [{"frequency_cm-1": 175, "symmetry": "E", "area_percent_of_strongest": 83, "kinetic_energy_and_motion": "S 87%"}, {"frequency_cm-1": 179, "symmetry": "E", "area_percent_of_strongest": 62, "kinetic_energy_and_motion": "Sc 53%, La 32%"}, {"frequency_cm-1": 223, "symmetry": "A1", "area_percent_of_strongest": 38, "kinetic_energy_and_motion": "S 42%, La 40%"}, {"frequency_cm-1": 290, "symmetry": "B1", "area_percent_of_strongest": 67, "kinetic_energy_and_motion": "O 100%"}, {"frequency_cm-1": 328, "symmetry": "A1", "area_percent_of_strongest": 18, "kinetic_energy_and_motion": "Sc 62%, S 35%"}, {"frequency_cm-1": 336, "symmetry": "E", "area_percent_of_strongest": 20, "kinetic_energy_and_motion": "O 74%, Sc 25%; stretches Sc–O"}, {"frequency_cm-1": 442, "symmetry": "A1", "area_percent_of_strongest": 3, "kinetic_energy_and_motion": "O 82%"}, {"frequency_cm-1": 490, "symmetry": "E", "area_percent_of_strongest": 100, "kinetic_energy_and_motion": "O 97%; stretches Sc–O"}], "optical_modes_by_where_symmetry_allows_them": {"Raman": "B1", "Raman and infrared": "3A1 + 4E"}, "mean_electronic_permittivity": 4.67}, "structure": {"cell": {"a": 3.963, "c": 5.85}, "sites": [["La", "1a", 0, 0, 0], ["Sc", "1b", 0.5, 0.5, 0.35], ["O", "2c", 0.5, 0, 0.2405], ["S", "1b", 0.5, 0.5, 0.7776]], "relaxed_in": "r²SCAN", "starting_structure": "a calculated one from the Alexandria database"}, "ground_state": {"method": "r²SCAN", "program": "dft", "energy_above_hull_meV_per_atom": 29, "magnetic_order": "none"}, "notes_on_the_results": {"notes": ["The line at 175 cm⁻¹ is 83% as strong as the strongest, so a small error could make them change places.", "Polar modes are given at their transverse frequencies, with only the Raman area that is scattered within about 15 cm⁻¹ of those. Their longitudinal and oblique waves scatter at other frequencies, up to 579 cm⁻¹, and are left out of the lines, the total and the shares."]}, "run_times": {"this_property": ["r²SCAN DFPT Γ-point phonons, permittivity and Born charges with their ground state (5 atoms, 96 k-points, further k-points of its own for the field's response): 36 s on 4 vCPUs (Intel Xeon).", "r²SCAN DFPT Raman tensors and χ⁽²⁾ with their ground state (5 atoms, 48 k-points, 245-point k-mesh for the density and further k-points of its own for the field's response): 53 s on 16 vCPUs (Intel Xeon).", "Together these used 17 vCPU-minutes."]}}